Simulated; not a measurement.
{"property": "capture of carriers at a defect's level", "host": "tetragonal SrTiO₃", "formula": "SrTiO3", "space_group": "I4/mcm", "defect": "Rh on a site of Ti", "symbol": "Rh_Ti", "level": "(+2/+1)", "series": ["Capture at the levels of Rh_Ti in tetragonal SrTiO₃", "Capture at the (+2/+1) level of Rh_Ti in tetragonal SrTiO₃, alone and with a neighbouring defect", "Capture at the (+2/+1) level of defects on a site of Ti in tetragonal SrTiO₃", "Capture at the (+2/+1) level of Rh on a cation's site, in several hosts"], "method": "Every value is calculated by DFT, and not measured, in our plane-wave PAW DFT code. Each is under its method's name: the screened hybrid HSE06; DD-r²SCAN, which is r²SCAN with a share of 1/ε∞ = 0.177 of unscreened exact exchange; the middle-range hybrid HISS; or plain r²SCAN, whose gap is too narrow. The cell has 130 sites, on r²SCAN's lattice, with one mean-value k-point and smooth cutoffs centred on 510 eV (HSE06 and HISS) and 540 eV (DD-r²SCAN and r²SCAN). Each charge's start came from a search of many sites, shapes and spins in r²SCAN and HSE06. HSE06 relaxed those starts. To find two states that a downhill path joins, one charge's structure is then given the other charge and relaxed. Each method relaxed both states at those spins, and followed each along the line through the minima, with closed shells kept unpolarised. Lower electronic states were searched for at both minima's structures, and not at the other points. The points take a looser SCF tolerance than the default, which moved a test's energy by under 0.2 meV. Where the carrier leaves its orbital on the defect, the difference of the two curves is extended as a straight line. Levels have Kumagai and Oba's correction (Phys. Rev. B 89, 195205), and count from that method's own band edges. The ions beyond the cell are added, as a second vibration that a point charge displaces, to the relaxation energies, Huang–Rhys factors, light, barriers and cross-sections. Cross-sections follow Alkauskas, Yan and Van de Walle (Phys. Rev. B 90, 075202), on each method's anharmonic curves. All take HSE06's electron–phonon coupling with the bands within 26 meV of the edge, uncorrected for the cell's charge, and a point charge's Sommerfeld factor at HSE06's harmonic mean mass. That analysis is by our own code. There is no spin–orbit coupling, dispersion term, vibrational entropy or narrowing of the gap by vibrations.", "lab_check": {"result": "This kind missed most of the marks that were set before it was compared with measurements. Only its levels passed. The figures are HSE06's, mostly for Si, Ge and GaN, and no gate oxide or silicon nitride was checked.", "levels": "Passed in HSE06 and DD-r²SCAN, and missed in the other two. 55 of 57 were found, and missed by 0.13 eV on average (10% of the gap), and by up to 0.67. DD-r²SCAN's missed by 0.13, HISS's by 0.18 and r²SCAN's by 0.28. Differences within a host missed by 0.14 eV, which is 90% of their mean size, though those over 0.2 eV had the right sign in 93% of pairs. The only three in oxides (Ga₂O₃ and ZnO) were all about 0.4 eV too shallow (34 to 71% of their depth). HSE06's gaps of GaN and AlN are 8% too narrow, and the other hybrids' 5 to 16% too wide. Oxides' gaps may be further off.", "relaxation_energies": "Missed. 20 were too large by 0.17 eV on average (53% of the measured mean), as an offset and not a factor, and the other hybrids' were larger still. In GaN about 0.07 eV of that comes from how the measured ones are defined. Changes within a host were good to 28%, and those over 0.1 eV had the right sign in 96% of pairs. Ten phonon energies were 37% too low, largely as they leave out the ions beyond the cell.", "light": "Missed. All 16 energies were too low, by 0.45 eV on average (17%; DD-r²SCAN's missed by 12% and HISS's by 11%) and by up to 1.3 in ZnO, though changes over 0.2 eV within a host all had the right sign. Ten widths in GaN were within 11% on average, but their order was unreliable.", "cross_sections": "Missed badly. 30 of 44 got a value. The 16 that release under three times their relaxation energy were off by a median factor of 10, and by up to 10⁵. The other 14 were off by a median factor of about 6,000, and by up to 10¹⁰ or more, nearly all too low, as were all 7 at attractive centres.", "barriers": "Missed. The cross-sections' own had a value for only 11, which missed by 0.02 eV on average, or as much as their size. Of the 16 classical barriers on the curves, 8 were under 0.1 eV, and the rest were 0.12 to 2.3 eV. So a high barrier or a small cross-section here doesn't show that the real capture is slow."}, "known_error": "A random sample, of 69 levels of 25 defects, was repeated in HSE06 in a cell about twice as large, at one k-point. In gaps over 2 eV the levels moved by 0.3% of the gap on average, the relaxation energies by 1.5% of their mean and the barriers by 5% of theirs. In narrower gaps those were 1.3%, 7% and 27%, the last mostly in a few cases. Cross-sections typically moved under twofold, but at worst by over 10⁵ (in Ge). By the later, fuller set of those repeats, about one in nine distances between the minima, and one in seven Huang–Rhys factors, moved by 10% or more. Searching 26 crossings in all coordinates changed their barriers by about 20% of their mean, and lowered 5 by over 0.1 eV. In a small cell, VASP's HSE06 repeated 172 sums of the two relaxation energies to 0.3% of their mean in the wider gaps, and to 0.5% in the narrower. In one more it ended in another electronic state, and was 55% higher. A barrier that rests on an extended curve is rough. Searching 47 defects again, with three times the random moves, found a state that was over 0.1 eV lower at 5 of their 154 stable charges (3%), all in oxides.", "definitions": "Q is the mass-weighted distance along the straight line from the higher charge's minimum (x = 0) to the lower's (x = 1). A charge's relaxation energy is its energy at the other's structure above its own minimum. Its phonon energy is from the cell's curvature along Q about that minimum, and its Huang–Rhys factor counts the phonons in its relaxation. A barrier on the curves is the least classical energy at which the two states meet, with the carrier at its band's edge. Tunnelling or a crossing off the line can make a real activation energy far lower, and a repulsive centre's field adds to it. Marcus's is (released − λ)²/4λ, for the mean relaxation energy λ, where the two are within twofold. A capture is inverted if it releases more than the final charge's relaxation energy. Light's energies are vertical ones, between the level and that band's edge. They're given where they lie in the gap and both charges keep the carrier on the defect, and don't show that it glows. A width is at half height, for a Gaussian. It takes one vibration along the line for all those in the cell, and so is narrower than they would give wherever soft and stiff ones both take part. A cross-section is for direct capture by many phonons alone, into one final structure, and is the coefficient over √(3kT/m), with the density-of-states mass. It leaves out capture through excited or hydrogen-like states, other vibrations, Auger capture and light, so a real one can be far larger. The carrier is taken to be in its band, though many oxides trap holes by themselves. A host's atom between the sites, with an empty site beside it, has sometimes just swung aside by about 1 Å, with its bonds whole. A small v is a vacancy.", "notes_with_values_in_HSE06_unless_they_name_another_method": ["This host has a very soft polar vibration, so its values depend more than most on the cell and the lattice.", "Some of these results are doubtful; see the notes after them."], "band_gap_eV": {"HSE06": 3.35, "DD-r²SCAN": 3.75, "HISS": 4.06, "r²SCAN": 2.3}, "level_above_valence_band_eV": {"HSE06": 0.51, "DD-r²SCAN": 0.74, "HISS": 0.56, "r²SCAN": 0.3}, "distance_between_the_minima_u½Å": {"HSE06": 1.77, "DD-r²SCAN": 1.75, "HISS": 1.72, "r²SCAN": 1.52}, "longest_move_of_an_atom_Å": {"HSE06": 0.09, "DD-r²SCAN": 0.08, "HISS": 0.09, "r²SCAN": 0.07}, "part_of_each_relaxation_energy_from_ions_beyond_the_cell_eV": 0.31, "states": [{"charge": 2, "net_spin_μB": 3, "structure_in_HSE06": "One Rh lies on a 6-fold site of Ti, with 6 O at 1.88 to 1.92 Å.", "relaxation_is_a_rough_one_from_an_extended_curve_in": "r²SCAN", "relaxation_energy_eV": {"HSE06": 0.75, "DD-r²SCAN": 0.76, "HISS": 0.82, "r²SCAN": 0.63}, "phonon_energy_meV": {"HSE06": 33, "DD-r²SCAN": 34, "HISS": 37, "r²SCAN": 34}, "Huang_Rhys_factor": {"HSE06": 17.0, "DD-r²SCAN": 16.0, "HISS": 17.0, "r²SCAN": 13.0}}, {"charge": 1, "net_spin_μB": 2, "structure_in_HSE06": "One Rh lies on a 6-fold site of Ti, with 6 O at 1.86 to 1.99 Å.", "relaxation_energy_eV": {"HSE06": 0.83, "DD-r²SCAN": 0.82, "HISS": 0.91, "r²SCAN": 0.68}, "phonon_energy_meV": {"HSE06": 40, "DD-r²SCAN": 40, "HISS": 44, "r²SCAN": 38}, "Huang_Rhys_factor": {"HSE06": 16.0, "DD-r²SCAN": 16.0, "HISS": 17.0, "r²SCAN": 13.0}}], "electron_capture": {"reaction": "Rh_Ti(+2) + e⁻ → Rh_Ti(+1)", "centre": "attractive", "energy_released_eV": {"HSE06": 2.84, "DD-r²SCAN": 3.01, "HISS": 3.5, "r²SCAN": 2.01}, "barrier_rests_on_an_extended_curve_in": "HSE06, DD-r²SCAN, HISS and r²SCAN", "Marcus's_barrier_eV": {"HSE06": 1.34, "DD-r²SCAN": 1.55, "HISS": 2.01, "r²SCAN": 0.7}, "emitted_light_eV": {"HSE06": 2.02, "DD-r²SCAN": 2.19, "HISS": 2.59, "r²SCAN": 1.33}, "its_width_at_0_K_eV": {"HSE06": 0.51, "HISS": 0.55}, "doubts_on_the_cross_section": "In HSE06 the capture releases over three times its relaxation energy, where one vibration gives far too little, and other routes usually take over. An attractive centre often captures much faster through its hydrogen-like states.", "direct_multiphonon_cross_section_at_300_K_cm²": {"HSE06": "under 1e-24", "DD-r²SCAN": "under 1e-24", "HISS": "under 1e-24", "r²SCAN": 5.2e-21}, "in_HSE06": {"coupling_eV_per_u½Å": 0.0063, "coupling_taken_at": "Rh_Ti(+1)", "Sommerfeld_factor_at_300_K": 1.4}}, "hole_capture": {"reaction": "Rh_Ti(+1) + h⁺ → Rh_Ti(+2)", "centre": "repulsive", "energy_released_eV": {"HSE06": 0.51, "DD-r²SCAN": 0.74, "HISS": 0.56, "r²SCAN": 0.3}, "barrier_on_the_curves_eV": {"HSE06": 0.02, "DD-r²SCAN": 0.0, "HISS": 0.02, "r²SCAN": 0.05}, "Marcus's_barrier_eV": {"HSE06": 0.02, "DD-r²SCAN": 0.0, "HISS": 0.03, "r²SCAN": 0.05}, "absorbed_light_that_frees_the_carrier_eV": {"HSE06": 1.34, "DD-r²SCAN": 1.56, "HISS": 1.47, "r²SCAN": 0.97}, "doubts_on_the_cross_section": "The coupling is that of one of several orbitals of nearly the same energy, so the carrier's own may differ.", "direct_multiphonon_cross_section_at_300_K_cm²": {"HSE06": 1.1e-15, "DD-r²SCAN": 2.1e-15, "HISS": 8.9e-16, "r²SCAN": 3.5e-16}, "its_range_among_the_hybrids_in_decades": 0.4, "in_HSE06": {"coupling_eV_per_u½Å": 0.015, "coupling_taken_at": "Rh_Ti(+2)", "Sommerfeld_factor_at_300_K": 0.77, "coefficient_at_300_K_cm³_per_s": 7.1e-09, "cross_section_cm²": {"150 K": 1.4e-15, "450 K": 8.8e-16}, "its_activation_energy_near_300_K_eV": -0.01}}, "agreement_between_methods": {"the_level_lies": {"in the gap's lower half": "HSE06, DD-r²SCAN, HISS and r²SCAN"}, "the_lower_barrier_on_the_curves_is": {"the hole's": "HSE06, DD-r²SCAN, HISS and r²SCAN"}, "the_electron's_capture_is": {"inverted": "HSE06, DD-r²SCAN, HISS and r²SCAN"}, "the_hole's_capture_is": {"not inverted": "HSE06, DD-r²SCAN, HISS and r²SCAN"}, "range_of_λ_among_the_hybrids_as_percent_of_its_mean": 9}, "atoms_in_HSE06": {"orbital_that_takes_the_carrier": "By Löwdin's projections at x = 0.5 and one k-point, which can make like atoms differ, it has 43% on Rh1 (mostly d), 14% on O1 (mostly p), 12% on O3 (mostly p), 9% on O5 (mostly p) and 8% on O6 (mostly p), and 2% on the half of the atoms that is furthest from the defect.", "bonds_and_near_distances_that_change_most_Å_from_+2_to_+1": ["Ti2–O5 2.083 → 1.922", "O1–Ti4 2.154 → 2.024", "Ti1–O6 2.053 → 1.924", "Ti3–O3 2.125 → 2.005", "O7–Ti2 1.867 → 1.979", "O7–Ti5 2.007 → 1.911"], "columns": "atom | place at x = 0, in Å from the defect's middle | move to x = 1, in Å | moments at x = 0 and 1, in μB | Bader charges likewise", "nearest_atoms": ["Rh1 | 0.00 0.00 0.00 | 0.00 0.00 0.00 | 1.50 1.12 | 2.09 1.93", "O1 | 0.01 -0.08 1.87 | -0.01 0.01 0.08 | 0.26 0.05 | -1.11 -1.22", "O2 | -1.25 1.40 0.05 | 0.02 -0.01 -0.02 | 0.24 0.31 | -1.12 -1.11", "O4 | 1.30 -1.39 -0.07 | -0.03 0.03 0.00 | 0.20 0.29 | -1.15 -1.12", "O5 | 0.02 0.08 -1.91 | -0.01 -0.01 -0.08 | 0.18 0.02 | -1.16 -1.24", "O6 | 1.43 1.29 0.04 | 0.05 0.04 0.01 | 0.15 0.02 | -1.18 -1.24", "Sr1 | 2.73 0.01 -1.93 | -0.01 0.00 -0.01 | 0.01 0.01 | 1.65 1.64", "Sr2 | -0.02 -2.78 -1.93 | -0.02 0.01 0.00 | 0.01 0.01 | 1.65 1.65", "Sr3 | -0.03 2.78 -1.94 | 0.00 0.00 0.00 | 0.01 0.01 | 1.65 1.65", "Sr4 | 2.74 -0.01 2.00 | -0.02 0.01 0.01 | 0.01 0.01 | 1.65 1.64", "Sr5 | -2.80 0.01 -1.95 | 0.01 -0.02 0.02 | 0.01 0.01 | 1.65 1.64", "Sr6 | -0.03 2.78 1.99 | 0.00 -0.02 0.01 | 0.01 0.01 | 1.65 1.65", "Sr7 | -2.79 -0.01 2.00 | 0.03 0.00 0.00 | 0.01 0.01 | 1.65 1.65", "Ti1 | 2.76 2.85 0.06 | -0.05 -0.05 0.00 | 0.00 0.00 | 2.40 2.40", "Ti2 | -0.03 0.01 -3.99 | -0.02 -0.02 0.08 | 0.00 0.00 | 2.41 2.41", "Ti3 | -2.82 -2.84 0.06 | 0.04 0.03 0.01 | 0.00 0.00 | 2.40 2.40", "Ti4 | -0.06 -0.01 4.03 | 0.00 0.00 -0.05 | 0.00 0.00 | 2.39 2.40", "Ti5 | -0.05 -0.01 -7.86 | 0.00 -0.01 0.07 | 0.00 0.00 | 2.42 2.41", "O7 | 0.02 -0.07 -5.85 | -0.01 0.02 -0.03 | 0.00 0.00 | -1.32 -1.34"]}, "curves_in_HSE06": {"columns": "x | Q in u½Å | the cell's energy in eV above its own minimum, of Rh_Ti(+2) | of Rh_Ti(+1). Brackets mark a point that the curve leaves out, as one charge's electrons are changing their state there or before it, and a dash one that wasn't obtained.", "points": ["-2.10 | -3.73 | 2.641 | –", "-1.64 | -2.90 | 1.445 | –", "-1.15 | -2.04 | 0.643 | –", "-0.58 | -1.03 | 0.147 | (1.068)", "0.00 | 0.00 | 0.000 | 0.514", "0.25 | 0.44 | 0.026 | 0.297", "0.50 | 0.89 | 0.105 | 0.136", "0.75 | 1.33 | 0.241 | 0.035", "1.00 | 1.77 | 0.439 | 0.000", "1.50 | 2.67 | (0.733) | 0.165", "1.94 | 3.44 | – | 0.636", "2.35 | 4.17 | – | 1.436", "2.74 | 4.87 | – | 2.640"]}, "host_crystal": {"primitive_cell_Å": ["-5.5178 0.0000 0.0000", "0.0000 -5.5178 0.0000", "2.7589 2.7589 3.9129"], "supercell_matrix": [[-2, 1, 0], [-1, -1, 1], [2, 1, 3]], "nearest_image_Å": 12.3, "means_over_directions_in_r²SCAN": {"optical_permittivity": 5.65, "static_permittivity": 335.0, "mean_longitudinal_optical_phonon_meV": 91}, "masses_of_one_band_and_valley_in_HSE06": {"electron": {"density_of_states": 1.0, "harmonic_mean": 0.59}, "hole": {"density_of_states": 3.2, "harmonic_mean": 1.2}}}, "notes_on_the_results": {"notes_with_values_in_HSE06_unless_they_name_another_method": ["In DD-r²SCAN and r²SCAN the carrier changes its orbital on the defect between the minima. The curves keep to one orbital, so barriers beyond that change are less sure.", "With no defect, this host traps two holes in HSE06 as an O–O bond, and this level is little deeper than that, if at all. ", "In the search for starts, HSE06's perfect cell of this host gained energy by distorting, and a defect's two charges may take unequal parts of that gain."]}, "run_times": ["HSE06 relaxation and search for lower electronic states in our DFT code, 3 runs (130 atoms): 23 to 36 s each on one H100.", "HSE06 in our DFT code: both charges' relaxations, the points of both curves, and the searches for lower electronic states (130 atoms): 217 s on one H100.", "HSE06 relaxation of the perfect supercell, and band edges in the primitive cell, in our DFT code (130 atoms): 22 s on one H100.", "HSE06 electron–phonon couplings with the band edges in our DFT code (130 atoms): 146 s on one H100.", "DD-r²SCAN in our DFT code: both charges' relaxations, the points of both curves, and the searches for lower electronic states (130 atoms): 249 s on one H100.", "DD-r²SCAN relaxation of the perfect supercell, and band edges in the primitive cell, in our DFT code (130 atoms): 32 s on one H100.", "HISS in our DFT code: both charges' relaxations, the points of both curves, and the searches for lower electronic states (130 atoms): 280 s on one H100.", "HISS relaxation of the perfect supercell, and band edges in the primitive cell, in our DFT code (130 atoms): 38 s on one H100.", "r²SCAN in our DFT code: both charges' relaxations, the points of both curves, and the searches for lower electronic states (130 atoms): 611 s on 32 vCPUs (Intel Xeon).", "r²SCAN relaxation of the perfect supercell, and band edges in the primitive cell, in our DFT code (130 atoms): 18 s on 32 vCPUs (Intel Xeon)."]}